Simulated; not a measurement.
{"series": "Wet etching of Si(SiH₃)F₂–SiH₃, with 4 further water molecules", "what_changes": "the etchant", "about": "These values are gathered from the members' own records, and the series may have further members that aren't given here. A pair of members is compared in the methods that have both. The methods disagree on it if two put it in opposite orders, each by more than any stated margin, and it's otherwise too close to tell if one is within that margin. Signs are counted likewise. A percentage is null where the mean size is within the margin. Agreement between methods doesn't show that they're right.", "quantities": [{"quantity": "the free-energy barrier at 25 °C, in kJ/mol, as the largest rise from the separate reactants, their complex or an intermediate", "methods_and_checks": ["Each cluster is a free molecule, whose name gives the bond that breaks after a dash, or as atoms 1 and 2 of its SMILES, and one step's rate isn't a film's etch rate. The functionals' values are def2-TZVPD single points by PySCF 2.15.1, in SMD water unless another continuum is named, on B3LYP-D4's structures, which a learned potential proposed, and with B3LYP-D4's vibrations. Any CCSD(T) is Psi4 1.11's DLPNO, with MP2's correction to the basis limit and ωB97M-V's solvation. The separate reactants are the cluster alone, and the etchant with its waters, each at 1 mol/L but for water, which is pure. Every method's barrier is along the path whose top is the lowest found by ωB97M-V, though it may start from a minimum beside that path, and every method's highest free energy is on that same path, which needn't be the lowest by the other methods. These calculations missed their check against measurements. ωB97M-V's barriers are 13 kJ/mol (17%) off on average for molecules in water, and order 49 of 53 clearly different pairs rightly, but its differences are about as far off as the measured ones are large. Against films' etch rates it's 27 kJ/mol (30%) off for Si, Ge and their compounds, and 44 (54%) too low for metals' oxides. It orders only 24 of 35 clear pairs of films rightly, and wrongly makes nitride faster than silica in dilute HF, and Ge slower than Si in H₂O₂.", {"for": ["OH⁻"], "about": "Water's own path also runs in such a bath, so a barrier above water's doesn't mean that this etchant slows the step."}, {"for": ["H₂O₂, as an oxidant", "HO₂⁻, as an oxidant"], "about": "In our oxidations by peroxides, ωB97M-V is on average 14 kJ/mol (about 12% of the barrier) above CCSD(T) at 100 highest saddles whose O–O is over 1.7 Å, by up to 49, but on average level with it at 292 shorter ones. So a barrier with a long O–O is probably too high, and its choice between two mechanisms with unlike O–O lengths is unreliable."}, {"for": ["H₂O₂, as an oxidant", "HO₂⁻, as an oxidant"], "about": "The products' complex is the lowest oxidised form that was found, which may lie further steps beyond the last saddle."}], "members": [{"member": "water", "note": "Associative.", "ωB97M-V": 74.0, "PBE0-D3(BJ)": 73.5, "r²SCAN-D4": 68.7, "LC-ωPBE-D3(BJ)": 89.7, "CCSD(T)": 89.4, "ωB97M-V in C-PCM": 87.4}, {"member": "OH⁻", "note": "Associative.", "ωB97M-V": 42.3, "PBE0-D3(BJ)": 42.1, "r²SCAN-D4": 45.0, "LC-ωPBE-D3(BJ)": 58.9, "CCSD(T)": 40.0, "ωB97M-V in C-PCM": 42.2}, {"member": "HF", "note": "Associative.", "ωB97M-V": 64.0, "PBE0-D3(BJ)": 74.4, "r²SCAN-D4": 60.0, "LC-ωPBE-D3(BJ)": 83.0, "CCSD(T)": 77.4, "ωB97M-V in C-PCM": 73.7}, {"member": "F⁻", "note": "Associative.", "ωB97M-V": 64.4, "PBE0-D3(BJ)": 72.8, "r²SCAN-D4": 62.1, "LC-ωPBE-D3(BJ)": 88.4, "CCSD(T)": 79.4, "ωB97M-V in C-PCM": 57.8}, {"member": "HF₂⁻", "note": "Associative. Its record lists a doubt.", "ωB97M-V": 56.7, "PBE0-D3(BJ)": 65.0, "r²SCAN-D4": 47.1, "LC-ωPBE-D3(BJ)": 81.2, "ωB97M-V in C-PCM": 62.0}, {"member": "H₂O₂, as an oxidant", "note": "Oxidation in several steps.", "ωB97M-V": 58.9, "PBE0-D3(BJ)": 45.7, "r²SCAN-D4": 24.3, "LC-ωPBE-D3(BJ)": 73.7, "ωB97M-V in C-PCM": 66.4}, {"member": "HO₂⁻, as an oxidant", "note": "Oxidation in several steps. Its record lists a doubt.", "ωB97M-V": 36.0, "PBE0-D3(BJ)": 39.4, "r²SCAN-D4": 33.7, "LC-ωPBE-D3(BJ)": 49.5, "ωB97M-V in C-PCM": 35.2}], "agreement": {"margin": 4.0, "all methods": {"on_each_member's_sign": {"agree": 7, "disagree": 0}, "on_each_pair's_order": {"agree": 10, "disagree": 6, "too_close_to_tell": 5}}, "PBE0-D3(BJ) against ωB97M-V": {"on_each_member's_sign": {"agree": 7, "disagree": 0}, "on_each_pair's_order": {"agree": 15, "disagree": 0, "too_close_to_tell": 6}, "mean_difference": 2.37, "mean_absolute_difference_as_percent_of_the_mean_size": 11.2, "mean_absolute_difference_in_changes_between_members_as_percent_of_their_mean_size": 58.7}, "r²SCAN-D4 against ωB97M-V": {"on_each_member's_sign": {"agree": 7, "disagree": 0}, "on_each_pair's_order": {"agree": 16, "disagree": 2, "too_close_to_tell": 3}, "mean_difference": -7.91, "mean_absolute_difference_as_percent_of_the_mean_size": 15.3, "mean_absolute_difference_in_changes_between_members_as_percent_of_their_mean_size": 78.2}, "LC-ωPBE-D3(BJ) against ωB97M-V": {"on_each_member's_sign": {"agree": 7, "disagree": 0}, "on_each_pair's_order": {"agree": 17, "disagree": 0, "too_close_to_tell": 4}, "mean_difference": 18.3, "mean_absolute_difference_as_percent_of_the_mean_size": 32.3, "mean_absolute_difference_in_changes_between_members_as_percent_of_their_mean_size": 33.1}, "ωB97M-V in C-PCM against ωB97M-V": {"on_each_member's_sign": {"agree": 7, "disagree": 0}, "on_each_pair's_order": {"agree": 17, "disagree": 2, "too_close_to_tell": 2}, "mean_difference": 4.06, "mean_absolute_difference_as_percent_of_the_mean_size": 11.0, "mean_absolute_difference_in_changes_between_members_as_percent_of_their_mean_size": 53.5}, "CCSD(T) against ωB97M-V": {"on_each_member's_sign": {"agree": 4, "disagree": 0}, "on_each_pair's_order": {"agree": 5, "disagree": 0, "too_close_to_tell": 1}, "mean_difference": 10.4, "mean_absolute_difference_as_percent_of_the_mean_size": 18.8, "mean_absolute_difference_in_changes_between_members_as_percent_of_their_mean_size": 57.3}}}, {"quantity": "the path's highest free energy above the separate reactants at 25 °C, in kJ/mol", "methods_and_checks": ["Each cluster is a free molecule, whose name gives the bond that breaks after a dash, or as atoms 1 and 2 of its SMILES, and one step's rate isn't a film's etch rate. The functionals' values are def2-TZVPD single points by PySCF 2.15.1, in SMD water unless another continuum is named, on B3LYP-D4's structures, which a learned potential proposed, and with B3LYP-D4's vibrations. Any CCSD(T) is Psi4 1.11's DLPNO, with MP2's correction to the basis limit and ωB97M-V's solvation. The separate reactants are the cluster alone, and the etchant with its waters, each at 1 mol/L but for water, which is pure. Every method's barrier is along the path whose top is the lowest found by ωB97M-V, though it may start from a minimum beside that path, and every method's highest free energy is on that same path, which needn't be the lowest by the other methods. These calculations missed their check against measurements. ωB97M-V's barriers are 13 kJ/mol (17%) off on average for molecules in water, and order 49 of 53 clearly different pairs rightly, but its differences are about as far off as the measured ones are large. Against films' etch rates it's 27 kJ/mol (30%) off for Si, Ge and their compounds, and 44 (54%) too low for metals' oxides. It orders only 24 of 35 clear pairs of films rightly, and wrongly makes nitride faster than silica in dilute HF, and Ge slower than Si in H₂O₂.", {"for": ["OH⁻"], "about": "Water's own path also runs in such a bath, so a barrier above water's doesn't mean that this etchant slows the step."}, {"for": ["H₂O₂, as an oxidant", "HO₂⁻, as an oxidant"], "about": "In our oxidations by peroxides, ωB97M-V is on average 14 kJ/mol (about 12% of the barrier) above CCSD(T) at 100 highest saddles whose O–O is over 1.7 Å, by up to 49, but on average level with it at 292 shorter ones. So a barrier with a long O–O is probably too high, and its choice between two mechanisms with unlike O–O lengths is unreliable."}, {"for": ["H₂O₂, as an oxidant", "HO₂⁻, as an oxidant"], "about": "The products' complex is the lowest oxidised form that was found, which may lie further steps beyond the last saddle."}], "members": [{"member": "water", "ωB97M-V": 74.0, "PBE0-D3(BJ)": 73.5, "r²SCAN-D4": 68.7, "LC-ωPBE-D3(BJ)": 89.7, "CCSD(T)": 89.4, "ωB97M-V in C-PCM": 87.4}, {"member": "OH⁻", "ωB97M-V": 29.2, "PBE0-D3(BJ)": 31.7, "r²SCAN-D4": 26.3, "LC-ωPBE-D3(BJ)": 30.8, "CCSD(T)": 40.0, "ωB97M-V in C-PCM": 26.2}, {"member": "HF", "ωB97M-V": 64.0, "PBE0-D3(BJ)": 74.4, "r²SCAN-D4": 60.0, "LC-ωPBE-D3(BJ)": 83.0, "CCSD(T)": 77.4, "ωB97M-V in C-PCM": 73.7}, {"member": "F⁻", "ωB97M-V": 64.4, "PBE0-D3(BJ)": 72.8, "r²SCAN-D4": 62.1, "LC-ωPBE-D3(BJ)": 88.4, "CCSD(T)": 79.4, "ωB97M-V in C-PCM": 55.7}, {"member": "HF₂⁻", "ωB97M-V": 56.7, "PBE0-D3(BJ)": 65.0, "r²SCAN-D4": 47.1, "LC-ωPBE-D3(BJ)": 81.2, "ωB97M-V in C-PCM": 62.0}, {"member": "H₂O₂, as an oxidant", "ωB97M-V": 58.9, "PBE0-D3(BJ)": 45.7, "r²SCAN-D4": 24.3, "LC-ωPBE-D3(BJ)": 73.7, "ωB97M-V in C-PCM": 66.4}, {"member": "HO₂⁻, as an oxidant", "ωB97M-V": 36.0, "PBE0-D3(BJ)": 39.4, "r²SCAN-D4": 33.7, "LC-ωPBE-D3(BJ)": 42.3, "ωB97M-V in C-PCM": 33.9}], "agreement": {"margin": 4.0, "all methods": {"on_each_member's_sign": {"agree": 7, "disagree": 0}, "on_each_pair's_order": {"agree": 12, "disagree": 5, "too_close_to_tell": 4}}, "PBE0-D3(BJ) against ωB97M-V": {"on_each_member's_sign": {"agree": 7, "disagree": 0}, "on_each_pair's_order": {"agree": 17, "disagree": 0, "too_close_to_tell": 4}, "mean_difference": 2.76, "mean_absolute_difference_as_percent_of_the_mean_size": 12.2, "mean_absolute_difference_in_changes_between_members_as_percent_of_their_mean_size": 47.6}, "r²SCAN-D4 against ωB97M-V": {"on_each_member's_sign": {"agree": 7, "disagree": 0}, "on_each_pair's_order": {"agree": 17, "disagree": 1, "too_close_to_tell": 3}, "mean_difference": -8.71, "mean_absolute_difference_as_percent_of_the_mean_size": 15.9, "mean_absolute_difference_in_changes_between_members_as_percent_of_their_mean_size": 57.4}, "LC-ωPBE-D3(BJ) against ωB97M-V": {"on_each_member's_sign": {"agree": 7, "disagree": 0}, "on_each_pair's_order": {"agree": 17, "disagree": 0, "too_close_to_tell": 4}, "mean_difference": 15.1, "mean_absolute_difference_as_percent_of_the_mean_size": 27.6, "mean_absolute_difference_in_changes_between_members_as_percent_of_their_mean_size": 54.6}, "ωB97M-V in C-PCM against ωB97M-V": {"on_each_member's_sign": {"agree": 7, "disagree": 0}, "on_each_pair's_order": {"agree": 17, "disagree": 2, "too_close_to_tell": 2}, "mean_difference": 3.16, "mean_absolute_difference_as_percent_of_the_mean_size": 13.0, "mean_absolute_difference_in_changes_between_members_as_percent_of_their_mean_size": 51.0}, "CCSD(T) against ωB97M-V": {"on_each_member's_sign": {"agree": 4, "disagree": 0}, "on_each_pair's_order": {"agree": 5, "disagree": 0, "too_close_to_tell": 1}, "mean_difference": 13.7, "mean_absolute_difference_as_percent_of_the_mean_size": 23.6, "mean_absolute_difference_in_changes_between_members_as_percent_of_their_mean_size": 11.4}}}, {"quantity": "the free energy of the whole reaction with the neutral reagent, between separate molecules with no explicit water at 25 °C, in kJ/mol", "methods_and_checks": ["Each cluster is a free molecule, whose name gives the bond that breaks after a dash, or as atoms 1 and 2 of its SMILES, and one step's rate isn't a film's etch rate. The functionals' values are def2-TZVPD single points by PySCF 2.15.1, in SMD water unless another continuum is named, on B3LYP-D4's structures, which a learned potential proposed, and with B3LYP-D4's vibrations. Any CCSD(T) is Psi4 1.11's DLPNO, with MP2's correction to the basis limit and ωB97M-V's solvation. The separate reactants are the cluster alone, and the etchant with its waters, each at 1 mol/L but for water, which is pure.", "Against eight measured equilibria, ωB97M-V's net reactions are 28 kJ/mol (109%) too favourable for the four in which HF replaces a borate's OH, and 6 (47%) off on average for the rest.", {"for": ["HF"], "about": "Against the NBS tables (Wagman et al., J. Phys. Chem. Ref. Data 11, Suppl. 2, 1982), ωB97M-V in SMD hydrates a lone HF 14 kJ/mol (43%) too weakly, and a water 4 kJ/mol (16%) too strongly, which by itself makes the side with HF too high."}], "members": [{"member": "water", "ωB97M-V": -133.8, "PBE0-D3(BJ)": -112.8, "r²SCAN-D4": -127.5, "LC-ωPBE-D3(BJ)": -120.1, "CCSD(T)": -129.5, "ωB97M-V in C-PCM": -138.4}, {"member": "HF", "ωB97M-V": -158.3, "PBE0-D3(BJ)": -135.7, "r²SCAN-D4": -154.2, "LC-ωPBE-D3(BJ)": -142.3, "CCSD(T)": -155.2, "ωB97M-V in C-PCM": -159.9}, {"member": "H₂O₂, as an oxidant", "ωB97M-V": -549.8, "PBE0-D3(BJ)": -523.6, "r²SCAN-D4": -539.0, "LC-ωPBE-D3(BJ)": -538.9, "CCSD(T)": -560.7, "ωB97M-V in C-PCM": -552.3}], "agreement": {"margin": 4.0, "all methods": {"on_each_member's_sign": {"agree": 3, "disagree": 0}, "on_each_pair's_order": {"agree": 3, "disagree": 0}}, "PBE0-D3(BJ) against ωB97M-V": {"on_each_member's_sign": {"agree": 3, "disagree": 0}, "on_each_pair's_order": {"agree": 3, "disagree": 0}, "mean_difference": 23.3, "mean_absolute_difference_as_percent_of_the_mean_size": 8.3, "mean_absolute_difference_in_changes_between_members_as_percent_of_their_mean_size": 1.2}, "r²SCAN-D4 against ωB97M-V": {"on_each_member's_sign": {"agree": 3, "disagree": 0}, "on_each_pair's_order": {"agree": 3, "disagree": 0}, "mean_difference": 7.07, "mean_absolute_difference_as_percent_of_the_mean_size": 2.5, "mean_absolute_difference_in_changes_between_members_as_percent_of_their_mean_size": 1.6}, "LC-ωPBE-D3(BJ) against ωB97M-V": {"on_each_member's_sign": {"agree": 3, "disagree": 0}, "on_each_pair's_order": {"agree": 3, "disagree": 0}, "mean_difference": 13.5, "mean_absolute_difference_as_percent_of_the_mean_size": 4.8, "mean_absolute_difference_in_changes_between_members_as_percent_of_their_mean_size": 1.2}, "CCSD(T) against ωB97M-V": {"on_each_member's_sign": {"agree": 3, "disagree": 0}, "on_each_pair's_order": {"agree": 3, "disagree": 0}, "mean_difference": -1.17, "mean_absolute_difference_as_percent_of_the_mean_size": 2.2, "mean_absolute_difference_in_changes_between_members_as_percent_of_their_mean_size": 3.7}, "ωB97M-V in C-PCM against ωB97M-V": {"on_each_member's_sign": {"agree": 3, "disagree": 0}, "on_each_pair's_order": {"agree": 3, "disagree": 0}, "mean_difference": -2.9, "mean_absolute_difference_as_percent_of_the_mean_size": 1.0, "mean_absolute_difference_in_changes_between_members_as_percent_of_their_mean_size": 0.7}}}]}